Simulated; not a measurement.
{"formula": "YCu2O4", "space_group": "I4_1/a", "property": "a calculation that gave no result", "of": {"calculation": "magnetocrystalline anisotropy", "settings": {"functional": "r2SCAN", "self-consistent": false}}, "method": {"name": "magnetocrystalline anisotropy, for the crystal as relaxed in r²SCAN", "program": "dft"}, "notes": ["The remaining notes are on the crystal's structure and ground state.", "r²SCAN can choose the wrong magnetic order, or give one to a crystal that really has none."], "caution": "The crystal's structure or ground state is in some doubt; see the notes after the results.", "structure": {"origin_choice": 2, "cell": {"a": 5.637, "c": 9.561}, "sites": [["Y", "4a", 0, 0.25, 0.125], ["Cu", "8d", 0, 0, 0.5], ["O", "16f", 0.1465, 0.0405, 0.3232]], "relaxed_in": "r²SCAN", "starting_structure": "a calculated one from the Alexandria database"}, "ground_state": {"method": "r²SCAN", "program": "dft", "energy_above_hull_meV_per_atom": 0, "magnetic_order": "antiferromagnetic"}, "notes_on_the_results": {"notes": ["The anisotropy is not settled, since spin–orbit coupling cants the spins or mixes the levels too strongly for second variation to hold. Second variation gives K = 0.315 MJ/m³, which isn't given as a value. Spin–orbit coupling is added to the collinear state by second variation. In r²SCAN the spin moments within atomic spheres are Cu ±0.57 and ±0.02; O ±0.07 μB. Without spin–orbit coupling, and on a rough k-mesh, the gap is about 0.5 eV. The finest k-mesh has 1,000 points, with 92 empty bands and a smearing of 0.05 eV.", "The remaining notes are on the crystal's structure and ground state.", "In its magnetic order, a distortion strains the crystal by up to 1.8% and shifts atoms by up to 0.05 Å, which is averaged out in the structure that is given.", "Without a U, the gap in r²SCAN of a compound with moments on an open d shell can be several times too narrow."]}, "run_times": {"this_calculation": ["r²SCAN single point with force-theorem magnetic anisotropy, 2 runs (14 atoms, 5×5×5 k-mesh, spin-polarised): 36 s and 2.2 min (10×10×10 k-mesh for the non-self-consistent bands) on 16 vCPUs (AMD EPYC).", "pymatgen, Ewald sums of magnetic dipoles: 1 s on 4 vCPUs (AMD EPYC).", "Together these used 45 vCPU-minutes."]}}